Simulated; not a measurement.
{"formula": "Ba2FeUO6", "space_group": "Fm-3m", "property": "dielectric response", "method": {"name": "r²SCAN+U (U = 2.5 eV on Fe and 1 eV on uranium) finite displacements for the vibrations and the Born charges, by forces and Berry phases, and HSE06 perturbation theory for the electronic permittivity, at 0 K, in its magnetic order", "program": "dft", "known_error": "In our tests of this method on magnetic insulators in which HSE06 gave a value, most of them with a U, the electronic permittivity was typically 5% from the measured one (12 crystals, whose mean errors reached 10%), and the static one typically 7% (15, many measured at room temperature, whose mean errors reached 21%)."}, "notes": ["Perturbation theory here doesn't take r²SCAN with spin, so the electronic permittivity is HSE06's, on the same structure.", "The indices and the reflectance, at normal incidence, hold well below the gap and above the vibrations, and the polarisability is by Clausius and Mossotti's relation.", "Tensors have x along a and y in the plane of a and b, and a Born tensor is that of the atom at its site's listed position, with a row for each direction of the field.", "The listed frequencies are harmonic, at Γ and transverse, with each degenerate set given once. Stability away from Γ wasn't calculated.", "The values leave out spin–orbit coupling.", "The remaining notes are on the crystal's structure and ground state.", "The ground state's moments on uranium are the spins alone, without the orbital moments that spin–orbit coupling brings. The real moments on uranium, and their order, may be quite different, or they may vanish.", "In our tests on oxides, the gap in r²SCAN with a U missed measured ones by 0.5 eV on average, and was about as often too wide as too narrow.", "With spin–orbit coupling a gap in r²SCAN+U is usually too narrow, so it needn't be nearer the real one than the gap without.", "r²SCAN+U can choose the wrong magnetic order, or give one to a crystal that really has none."], "values": {"static_permittivity": 25.4, "electronic_permittivity": 4.63, "ionic_permittivity": 20.8, "refractive_index": 2.15, "principal_refractive_indices": [2.151, 2.151, 2.151], "birefringence": 0.0, "reflectance_below_the_gap": 0.133, "electronic_polarisability_Å3_per_formula_unit": 19.2, "static_permittivity_tensor": [[25.4, 0, 0], [0, 25.4, 0], [0, 0, 25.4]], "electronic_permittivity_tensor": [[4.63, 0, 0], [0, 4.63, 0], [0, 0, 4.63]], "born_charges_e": [{"site": "Ba", "mean": 2.75}, {"site": "Fe", "mean": 4.64}, {"site": "U", "mean": 5.73}, {"site": "O", "mean": -2.65, "tensor": [[-4.48, 0, 0], [0, -1.73, 0], [0, 0, -1.73]]}], "infrared_active_frequencies_cm-1": [110, 245, 254, 498], "permittivity_that_each_adds": [7.75, 4.65, 6.24, 2.11], "other_optical_frequencies_cm-1": [57, 104, 239, 355, 379, 740], "highest_polar_longitudinal_frequency_cm-1": 669}, "structure": {"cell": {"a": 8.382}, "sites": [["Ba", "8c", 0.25, 0.25, 0.25], ["Fe", "4a", 0, 0, 0], ["U", "4b", 0.5, 0.5, 0.5], ["O", "24e", 0.2438, 0, 0]], "relaxed_in": "r²SCAN+U (U = 2.5 eV on Fe and 1 eV on uranium)", "starting_structure": "a measured one from the Crystallography Open Database"}, "ground_state": {"method": "r²SCAN+U", "program": "dft", "energy_above_hull_meV_per_atom": 0, "magnetic_order": "ferromagnetic"}, "notes_on_the_results": {"notes": ["Of the 20.8 that the ions add to the mean permittivity, 7.75 comes from the vibration at 110 cm⁻¹ (kinetic energy 58% Ba, 24% U and 14% O), 6.24 from that at 254 cm⁻¹ (83% Fe and 14% O) and 4.65 from that at 245 cm⁻¹ (62% O and 34% U). The polar vibrations' mean frequency, weighted by what each adds and taken over inverse squares, is 159 cm⁻¹.", "The lowest optical vibration's kinetic energy is 100% O, and the highest one's 100% O.", "The structure's symmetry forbids piezoelectricity.", "For comparison, the crystal was relaxed again and calculated wholly in PBEsol, with a U of 3.5 eV on Fe and 4 eV on uranium. Its volume there is 1.2% smaller. Its gap on the k-mesh is then 1.73 eV. That gives a mean electronic permittivity of 5.48 and no firm static one, with the lowest vibration at 53i cm⁻¹. That relaxation, and any run in PBEsol with phonons or Berry phases, count in this record's times, but not in its values."]}, "run_times": {"this_property": ["r²SCAN+U finite-difference Γ-point phonons with their ground state (10 atoms, 5×5×5 k-mesh, spin-polarised): 69 s on 16 vCPUs (AMD EPYC).", "r²SCAN+U single point with Berry-phase polarisation, 7 runs (10 atoms, 5×5×5 k-mesh, spin-polarised): 27 to 80 s each on 4 vCPUs (AMD EPYC), summing to 5.7 min.", "HSE06 single point (10 atoms, 3×3×3 k-mesh, spin-polarised): 33 s on 16 vCPUs (AMD EPYC).", "HSE06 DFPT permittivity and Born charges with their ground state (10 atoms, 3×3×3 k-mesh, spin-polarised): 91 s on 16 vCPUs (AMD EPYC).", "PBEsol+U single point, 5 runs (10 atoms, spin-polarised): from 5 s (4×4×4 k-mesh, light settings) to 14 s (7×7×7 k-mesh) on 4 vCPUs (AMD EPYC), summing to 36 s.", "PBEsol+U search for the lowest filling of the orbitals, 2 runs (10 atoms, 16 k-points, spin-polarised, light settings): 4 to 22 s each on 4 vCPUs (AMD EPYC).", "PBEsol+U relaxation (10 atoms, 4×4×4 k-mesh, spin-polarised, 5 steps): 22 s on 4 vCPUs (AMD EPYC).", "PBEsol+U single point with band energies, 2 runs (10 atoms, 7×7×7 k-mesh, spin-polarised): 15 s (bands at 12 k-points) and 17 s (bands at 35 k-points) on 4 vCPUs (AMD EPYC).", "PBEsol+U DFPT Γ-point phonons, permittivity and Born charges with their ground state (10 atoms, 5×5×5 k-mesh, 6×6×6 k-mesh for the field's response in a reduced basis, 10×10×10 k-mesh for the sum of the electric susceptibility, spin-polarised): 1.8 min on 16 vCPUs (AMD EPYC).", "Together these used 1.9 vCPU-hours."]}}